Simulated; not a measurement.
{"formula": "Sc2HfPt2", "space_group": "P4/mbm", "property": "relaxed structure and formation energy", "method": {"name": "r²SCAN", "program": "dft", "known_error": "On alloys and other crystals with few anions or none in our tests, it missed measured formation enthalpies by 0.05 eV per atom and volumes by 1.5% on average. Its competing phases and elements may have used any of our builds. Put on one zero, their energies agreed within 0.13 meV per atom in nine of ten, but about one magnetic run in fifty ended in another state."}, "notes": ["A learned potential took the relaxation's first steps, and DFT finished it. No distortion of lower symmetry was looked for, except any that an order of spins or orbitals brings, so the crystal may be unstable against one.", "The values with spin–orbit coupling rest on a further run, with no atom moved. All the others leave it out.", "The hull is built from a list of measured and predicted phases of these elements, in the same method. Most of those were relaxed by a learned potential and then loosely by DFT, which in a few left the potential's cell as it was.", "In our tests the cohesive energies of 22 transition metals missed by 0.4 eV per atom on average, and a compound carries its elements' errors in proportion.", "The states at the Fermi level are averaged over about 0.1 eV.", "The formation energy is relative to hcp Sc (ferromagnetic in r²SCAN, unlike the real metal; the moments lower that metal by about 40 meV per Sc atom), hcp Hf and fcc Pt.", "Our list of phases has no other structure of this formula, so none was compared."], "structure": {"cell": {"a": 7.208, "c": 3.761}, "sites": [["Sc", "4g", 0.1632, 0.6632, 0], ["Hf", "2b", 0, 0, 0.5], ["Pt", "4h", 0.361, 0.861, 0.5]], "relaxed_in": "r²SCAN", "before_relaxation": {"source": "a calculated one from the Alexandria database", "space_group": "P4/mbm", "cell": {"a": 7.26, "c": 3.746}, "sites": [["Sc", "4g", 0.1628, 0.6628, 0], ["Hf", "2b", 0, 0, 0.5], ["Pt", "4h", 0.3605, 0.8605, 0.5]]}}, "values": {"formation_energy_eV_per_atom": -1.011, "energy_above_hull_meV_per_atom": 117, "cohesive_energy_eV_per_atom": 6.17, "band_gap_eV": 0.0, "states_at_fermi_level_per_eV_per_atom": 0.87, "unenhanced_sommerfeld_coefficient_mJ_per_K2_per_mol_of_atoms": 2.06, "density_g_per_cm3": 11.19, "volume_Å3_per_atom": 19.54, "magnetic_order": "none", "formation_energy_with_spin_orbit_eV_per_atom": -1.003, "band_gap_with_spin_orbit_eV": 0.0, "states_at_fermi_level_with_spin_orbit_per_eV_per_atom": 0.95, "dimensions_of_bonding": 3, "is_polar": false, "nearest_neighbours_Å": {"Sc–Pt": 2.76, "Hf–Pt": 2.79}, "neighbours": {"Sc": "6 Pt (2 at 2.76 and 4 at 2.88 Å), 4 Hf at 3.29 Å and 1 Sc at 3.33 Å", "Hf": "4 Pt at 2.79 Å, 8 Sc at 3.29 Å and 2 Hf at 3.76 Å", "Pt": "6 Sc (2 at 2.76 and 4 at 2.88 Å), 2 Hf at 2.79 Å and 1 Pt at 2.83 Å"}, "lowest_mixture_of_other_formulas": [{"formula": "ScHfPt", "space_group": "Pnma", "share_of_atoms": 0.6, "formation_energy_eV_per_atom": -1.0, "structure_is_by_analogy": true}, {"formula": "ScPt", "space_group": "Cmcm", "share_of_atoms": 0.4, "formation_energy_eV_per_atom": -1.32, "structure_is_from": "OQMD"}], "energy_above_that_mixture_meV_per_atom": 117}, "notes_on_the_results": {"notes": ["The ScPt in the mixture lies 15 meV per atom below a measured form, which is in space group Pm-3m (COD 1523662).", "No lower state came from starting with parallel or opposed spins."]}, "run_times": {"relaxation_and_ground_state": ["The learned potential PET-MAD, first guess at the structure, which DFT may not use (10 atoms): 11 s on 4 vCPUs (AMD EPYC).", "r²SCAN single point, 11 runs (10 atoms): from 10 s (192 k-points, light settings) to 24 s (448 k-points) on 4 vCPUs (Intel Xeon), summing to 3.0 min.", "r²SCAN single point, 7 runs (spin-polarised, light settings): from 11 s (10 atoms, 160 k-points) to 17 s (20 atoms, 80 k-points) on 16 vCPUs (Intel Xeon), summing to 98 s.", "r²SCAN relaxation (10 atoms, 192 k-points, 5 steps): 30 s on 4 vCPUs (Intel Xeon).", "r²SCAN single point with band energies (10 atoms, 216 k-points, bands at 138 k-points): 11 s on 16 vCPUs (Intel Xeon).", "r²SCAN single point with density of states (10 atoms, 108 k-points, 864-point k-mesh for the density of states): 21 s on 4 vCPUs (Intel Xeon).", "r²SCAN+SOC single point with density of states (10 atoms, 108 k-points, 864-point k-mesh for the density of states): 23 s on 16 vCPUs (Intel Xeon).", "Together these used 51 vCPU-minutes."]}}